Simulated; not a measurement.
{"formula": "Sr2ScAlTe5", "space_group": "Cmc2_1", "property": "relaxed structure and formation energy", "method": {"name": "r²SCAN+rVV10", "program": "dft"}, "notes": ["A learned potential took the relaxation's first steps, and DFT finished it. No distortion of lower symmetry was looked for, except any that an order of spins or orbitals brings, so the crystal may be unstable against one.", "The values with spin–orbit coupling rest on a further run, with no atom moved. All the others leave it out.", "The hull is built from a list of measured and predicted phases of these elements, in the same method. Most of those were relaxed by a learned potential and then loosely by DFT, which in a few left the potential's cell as it was.", "In our tests the cohesive energies of 22 transition metals missed by 0.4 eV per atom on average, and a compound carries its elements' errors in proportion.", "A label such as Sr1 counts that element's sites, in the structure's order.", "The formation energy is relative to fcc Sr (ferromagnetic in r²SCAN+rVV10, unlike the real metal; the moments lower that metal by about 8 meV per Sr atom), hcp Sc (ferromagnetic in r²SCAN+rVV10, unlike the real metal; the moments lower that metal by about 40 meV per Sc atom), fcc Al and trigonal Te.", "Our list of phases has no other structure of this formula, so none was compared.", "The gap in r²SCAN+rVV10 is typically 20 to 30% too narrow, by our tests.", "With spin–orbit coupling a gap in r²SCAN+rVV10 is usually too narrow, so it needn't be nearer the real one than the gap without."], "values": {"formation_energy_eV_per_atom": -1.456, "energy_above_hull_meV_per_atom": 16, "cohesive_energy_eV_per_atom": 4.16, "band_gap_eV": 1.24, "gap_is_direct": false, "least_direct_gap_eV": 1.34, "density_g_per_cm3": 5.12, "volume_Å3_per_atom": 31.92, "magnetic_order": "none", "formation_energy_with_spin_orbit_eV_per_atom": -1.446, "band_gap_with_spin_orbit_eV": 1.01, "least_direct_gap_with_spin_orbit_eV": 1.11, "dimensions_of_bonding": 3, "is_polar": true, "nearest_neighbours_Å": {"Al–Te": 2.56, "Sc–Te": 2.86, "Sr–Te": 3.3}, "neighbours": {"Sr1": "8 Te at 3.30 to 3.81 Å", "Sr2": "8 Te (7 at 3.33 to 3.60 and 1 at 4.10 Å) [1 more Te at 4.59 Å]", "Sc": "6 Te at 2.86 to 3.10 Å [ScTe₆ octahedron, angles 87 to 96°]", "Al": "4 Te (1 at 2.56, 1 at 2.64 and 2 at 2.66 Å) [AlTe₄ tetrahedron, angles 102 to 117°]", "Te1": "2 Al at 2.66 Å (108° apart), 1 Sc at 3.10 Å and 2 Sr at 3.81 and 4.10 Å", "Te2": "2 Sc at 2.90 Å (96° apart) and 3 Sr at 3.38 Å", "Te3": "1 Al at 2.64 Å, 2 Sc at 3.02 Å and 3 Sr (1 at 3.60 and 2 at 3.64 Å)", "Te4": "1 Sc at 2.86 Å and 4 Sr (2 at 3.30 and 2 at 3.33 Å)", "Te5": "1 Al at 2.56 Å and 4 Sr (2 at 3.35 and 2 at 3.40 Å)"}, "shortest_distances_of_other_pairs_Å": {"Sc–Al": 3.76}, "lowest_mixture_of_other_formulas": [{"formula": "SrAl2Te4", "space_group": "P4/nbm", "share_of_atoms": 0.389, "formation_energy_eV_per_atom": -1.0, "structure_is_by_analogy": true}, {"formula": "SrSc2Te4", "space_group": "Pnma", "share_of_atoms": 0.389, "formation_energy_eV_per_atom": -1.62, "structure_is_from": "the Materials Project"}, {"formula": "SrTe", "space_group": "Fm-3m", "share_of_atoms": 0.222, "formation_energy_eV_per_atom": -2.04, "structure_is_from": "the Materials Project"}], "energy_above_that_mixture_meV_per_atom": 16}, "structure": {"cell": {"a": 4.298, "b": 19.541, "c": 13.684}, "sites": [["Sr", "4a", 0, 0.1199, 0], ["Sr", "4a", 0, 0.127, 0.3622], ["Sc", "4a", 0, 0.2069, 0.6571], ["Al", "4a", 0, 0.4366, 0.2521], ["Te", "4a", 0, 0.0487, 0.6401], ["Te", "4a", 0, 0.2923, 0.0147], ["Te", "4a", 0, 0.308, 0.3111], ["Te", "4a", 0, 0.3523, 0.6787], ["Te", "4a", 0, 0.5008, 0.4148]], "relaxed_in": "r²SCAN+rVV10", "before_relaxation": {"source": "a calculated one from the Alexandria database", "space_group": "Cmc2_1", "cell": {"a": 4.328, "b": 19.849, "c": 13.738}, "sites": [["Sr", "4a", 0, 0.121, 0], ["Sr", "4a", 0, 0.1253, 0.3633], ["Sc", "4a", 0, 0.2075, 0.6566], ["Al", "4a", 0, 0.4342, 0.2497], ["Te", "4a", 0, 0.0513, 0.6365], ["Te", "4a", 0, 0.2918, 0.0138], ["Te", "4a", 0, 0.3072, 0.3107], ["Te", "4a", 0, 0.3516, 0.6792], ["Te", "4a", 0, 0.4989, 0.4129]]}}, "notes_on_the_results": {"notes": ["Through its 8 Te, Sr1 shares faces with 3 Sr, edges with 3 Sr, 3 Sc and 2 Al, and corners with 4 Sr, 3 Sc and 2 Al. Through its 8 Te, Sr2 shares faces with 3 Sr and 1 Sc, edges with 3 Sr and 2 Sc, and corners with 4 Sr, 2 Sc and 5 Al. Through its 6 Te, Sc shares a face with 1 Sr, edges with 5 Sr, 2 Sc and 2 Al, and corners with 5 Sr. Through its 4 Te, Al shares edges with 2 Sr and 2 Sc, and corners with 7 Sr and 2 Al (Al–Te–Al 108°).", "No moments survive from a start with parallel spins.", "The band gap is indirect, from Γ to the zone-boundary point k = (0, 1, 0). The least direct gap lies at Γ. Here k is in the reciprocal axes of the conventional cell."], "on_the_method": {"known_error": "On compounds with a large volume per atom in our tests, it missed measured formation enthalpies by 0.06 eV per atom and volumes by 1.7% on average. Its competing phases and elements may have used any of our builds. Put on one zero, their energies agreed within 0.13 meV per atom in nine of ten, but about one magnetic run in fifty ended in another state."}}, "run_times": {"relaxation_and_ground_state": ["The learned potential PET-MAD, first guess at the structure, which DFT may not use (18 atoms): 11 s on 4 vCPUs (AMD EPYC).", "r²SCAN+rVV10 single point, 2 runs (18 atoms): 16 s (10 k-points) and 41 s (20 k-points, spin-polarised) on 4 vCPUs (AMD EPYC).", "r²SCAN+rVV10 single point (18 atoms, 80 k-points): 22 s on 16 vCPUs (AMD EPYC).", "r²SCAN+rVV10 relaxation (18 atoms, 20 k-points, 5 steps): 18 s on 16 vCPUs (AMD EPYC).", "r²SCAN+rVV10 single point with band energies, 2 runs (18 atoms, 20 k-points): 14 s (bands at 10 k-points) and 28 s (bands at 54 k-points) on 16 vCPUs (AMD EPYC).", "r²SCAN+rVV10+SOC single point with band energies, 2 runs (18 atoms, 10 k-points): 32 s (bands at 9 k-points) and 39 s (with a search for the band edges over many further k-points) on 16 vCPUs (AMD EPYC).", "Together these used 45 vCPU-minutes."]}}